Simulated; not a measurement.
{"formula": "Mo2Rh9Pd", "space_group": "P4/mmm", "property": "orbital make-up of the electronic states", "method": {"name": "r²SCAN, with Löwdin's projections of the states", "program": "our DFT code", "known_error": "In our tests on 61 crystals, our DFT code and VASP agreed within 0.05 eV on a centre and 1 point on a share nine times in ten, but another choice of orbitals often changes a share by 10 to 60% of itself, and typically moves a centre by 0.1 eV, or by 0.3 for an early metal's d and 0.7 for a metal's p."}, "notes": ["Our DFT code projects the states on free atoms' orbitals, made orthogonal by Löwdin's method, and our own script averages over energy, so counts and shares are approximate.", "A shell's centre is the mean energy of the middle 80% of its filled states, over all its element's atoms, and its marks are the means around their 10% and 90% points. Its count includes its share of the bonds, so a formally empty shell has one too.", "Energies are from the Fermi level, and states are counted down to −12 eV, or −17 for Mo 4d. A shell may have gaps between its marks, so its centre is a mean and needn't be a level. Weight in a distant band can pull a mark far out, and the centre too.", "Densities of states are of both spins, and are converged to about 5%, except beside narrow peaks and in dips. Those at the Fermi level are averaged over about 0.1 eV, so beside a steep edge they take in its tail.", "The rest of the states lies in shells that aren't named, such as most elements' outer s, or in no orbital, as between the atoms. Most metals' empty p shells aren't projected on, so their neighbours' counts and shares take in part of that weight."], "values": {"filled_shells": {"Mo 4d": {"electrons_per_atom": 5.0, "centre_eV": -3.4, "lower_mark_eV": -5.7, "upper_mark_eV": -0.8}, "Rh 4d": {"electrons_per_atom": 8.1, "centre_eV": -3.1, "lower_mark_eV": -5.4, "upper_mark_eV": -0.8}, "Pd 4d": {"electrons_per_atom": 9.2, "centre_eV": -3.07, "lower_mark_eV": -5.2, "upper_mark_eV": -0.8}}, "states_at_the_fermi_level_per_eV_per_atom": 0.78, "mean_states_per_eV_per_atom_in_ranges_from_the_fermi_level": {"−1.5 to 0 eV": 1.13, "−0.3 to 0 eV": 0.84, "0 to 0.3 eV": 0.78, "0 to 1.5 eV": 0.99}, "shares_at_the_fermi_level_percent": {"Rh 4d": 71, "Mo 4d": 12, "Pd 4d": 8, "the rest": 9}, "states_at_the_fermi_level_per_eV_per_atom_of_its_element": {"Mo 4d": 0.55, "Rh 4d": 0.74, "Pd 4d": 0.72}}, "structure": {"cell": {"a": 3.834, "c": 11.465}, "sites": [["Mo", "2g", 0, 0, 0.3277], ["Rh", "1c", 0.5, 0.5, 0], ["Rh", "2e", 0, 0.5, 0.5], ["Rh", "2h", 0.5, 0.5, 0.3356], ["Rh", "4i", 0, 0.5, 0.173], ["Pd", "1a", 0, 0, 0]], "relaxed_in": "r²SCAN", "starting_structure": "a calculated one from the Alexandria database"}, "ground_state": {"method": "r²SCAN", "program": "our DFT code", "energy_above_hull_meV_per_atom": 23, "magnetic_order": "none"}, "notes_on_the_results": {"notes": ["Within 1.5 eV of the Fermi level the density of states, per eV and atom and averaged over about 0.1 eV, is highest (1.35) at −1.35 eV. Within 1.5 eV of the Fermi level it is lowest (0.75) at +0.10 eV."]}, "run_times": {"this_property": ["Our DFT code, r²SCAN single point with density of states (12 atoms, 243 k-points, 1,734-point k-mesh for the density of states): 30 s on 16 vCPUs (Intel Xeon)."]}}